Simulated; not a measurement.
{"series": "F going under Pd(111)", "what_changes": "the coverage", "about": "These values are gathered from the members' own records, and the series may have further members that aren't given here. A pair of members is compared in the methods that have both. The methods disagree on it if two put it in opposite orders, each by more than any stated margin, and it's otherwise too close to tell if one is within that margin. Signs are counted likewise. A percentage is null where the mean size is within the margin. Agreement between methods doesn't show that they're right.", "quantities": [{"quantity": "the deep state's energy over that on the face, in eV", "methods_and_checks": ["Plane-wave PAW DFT in VASP 6.6.1, with its usual datasets at 450 eV. rev-vdW-DF2 made the structures, from the proposals of the learned potential PET-MAD. RPBE, BEEF-vdW and r²SCAN+rVV10 are single points on those, with all lengths scaled to each one's own lattice. The face is an ideal one, in a small cell with no other defect, and energies are electronic unless they say otherwise. The shallow zone is the first 2 to 3 Å under the face, and the deep one the next as many. The values are for one atom going under, while any others stay on the face. Our check against measurements, mostly quoted ones, had only lone atoms in pure metals, with no halogen and only two on a lattice site. It added the interstitials' zero-point energies. For the deepest H's energy against the enthalpy of solution in the bulk, in 14 cases (H), rev-vdW-DF2 was off by a mean 0.11 eV (24% of their mean size), and by 21% in the changes between them, which met our mark. The first figure is 42% in RPBE, 52% in BEEF-vdW and 23% in r²SCAN+rVV10. For the face's state against the deepest, beside the enthalpy of segregation, in 15 cases (C, S, Si and H), rev-vdW-DF2 was off by a mean 0.29 eV (23% of their mean size), and by 56% in the changes between them, which missed our mark. The first figure is 25% in RPBE, 25% in BEEF-vdW and 30% in r²SCAN+rVV10. Those on a lattice site were off by 0.70 eV (50%) and 0.75 eV (79%), against measurements that we had marked beforehand as weak. For the barriers against measured ones, most of which are of diffusion in the bulk and were set beside the inner hop's, in 15 cases (C, H, N and O), rev-vdW-DF2 was off by a mean 0.24 eV (18% of their mean size), and by 34% in the changes between them, which missed our mark. The first figure is 17% in RPBE, 19% in BEEF-vdW and 19% in r²SCAN+rVV10."], "members": [{"member": "1.7 on each nm²", "note": "The deep state has one of the film's atoms 1.5 Å off its site, so its energy includes that rearrangement.", "rev-vdW-DF2": 2.98, "RPBE": 2.79, "BEEF-vdW": 2.61, "r²SCAN+rVV10": 2.95}, {"member": "5.0 on each nm²", "note": "The deep state has one of the film's atoms 1.5 Å off its site, so its energy includes that rearrangement.", "rev-vdW-DF2": 2.57, "RPBE": 2.39, "BEEF-vdW": 2.22, "r²SCAN+rVV10": 2.49}, {"member": "10.1 on each nm²", "note": "The state on the face isn't the lowest that was found. A structure with one of the film's atoms moved by over 1.5 Å lies 0.75 eV lower, in rev-vdW-DF2 on the structures' mesh, and such structures weren't sought for themselves. The shallow state has one of the film's atoms 1.4 Å off its site, so its energy includes that rearrangement. The shallow state isn't the lowest that was found. A structure with one of the film's atoms moved by over 1.5 Å lies 0.76 eV lower, in rev-vdW-DF2 on the structures' mesh, and such structures weren't sought for themselves. The deep state isn't the lowest that was found. A structure with one of the film's atoms moved by over 1.5 Å lies 1.16 eV lower, in rev-vdW-DF2 on the structures' mesh, and such structures weren't sought for themselves. The top before the shallow state is mainly a motion of other atoms than the one that goes in, so its prefactors are rough.", "rev-vdW-DF2": 2.39, "RPBE": 2.1, "BEEF-vdW": 1.94, "r²SCAN+rVV10": 2.24}], "agreement": {"margin": 0.05, "all methods": {"on_each_member's_sign": {"agree": 3, "disagree": 0}, "on_each_pair's_order": {"agree": 3, "disagree": 0}}, "RPBE against rev-vdW-DF2": {"on_each_member's_sign": {"agree": 3, "disagree": 0}, "on_each_pair's_order": {"agree": 3, "disagree": 0}, "mean_difference": -0.22, "mean_absolute_difference_as_percent_of_the_mean_size": 8.3, "mean_absolute_difference_in_changes_between_members_as_percent_of_their_mean_size": 18.6}, "BEEF-vdW against rev-vdW-DF2": {"on_each_member's_sign": {"agree": 3, "disagree": 0}, "on_each_pair's_order": {"agree": 3, "disagree": 0}, "mean_difference": -0.39, "mean_absolute_difference_as_percent_of_the_mean_size": 14.7, "mean_absolute_difference_in_changes_between_members_as_percent_of_their_mean_size": 16.9}, "r²SCAN+rVV10 against rev-vdW-DF2": {"on_each_member's_sign": {"agree": 3, "disagree": 0}, "on_each_pair's_order": {"agree": 3, "disagree": 0}, "mean_difference": -0.0867, "mean_absolute_difference_as_percent_of_the_mean_size": 3.3, "mean_absolute_difference_in_changes_between_members_as_percent_of_their_mean_size": 20.3}}}, {"quantity": "the barrier from the face to the deep state, in eV", "methods_and_checks": ["Plane-wave PAW DFT in VASP 6.6.1, with its usual datasets at 450 eV. rev-vdW-DF2 made the structures, from the proposals of the learned potential PET-MAD. RPBE, BEEF-vdW and r²SCAN+rVV10 are single points on those, with all lengths scaled to each one's own lattice. The face is an ideal one, in a small cell with no other defect, and energies are electronic unless they say otherwise. The shallow zone is the first 2 to 3 Å under the face, and the deep one the next as many. The values are for one atom going under, while any others stay on the face. Our check against measurements, mostly quoted ones, had only lone atoms in pure metals, with no halogen and only two on a lattice site. It added the interstitials' zero-point energies. For the deepest H's energy against the enthalpy of solution in the bulk, in 14 cases (H), rev-vdW-DF2 was off by a mean 0.11 eV (24% of their mean size), and by 21% in the changes between them, which met our mark. The first figure is 42% in RPBE, 52% in BEEF-vdW and 23% in r²SCAN+rVV10. For the face's state against the deepest, beside the enthalpy of segregation, in 15 cases (C, S, Si and H), rev-vdW-DF2 was off by a mean 0.29 eV (23% of their mean size), and by 56% in the changes between them, which missed our mark. The first figure is 25% in RPBE, 25% in BEEF-vdW and 30% in r²SCAN+rVV10. Those on a lattice site were off by 0.70 eV (50%) and 0.75 eV (79%), against measurements that we had marked beforehand as weak. For the barriers against measured ones, most of which are of diffusion in the bulk and were set beside the inner hop's, in 15 cases (C, H, N and O), rev-vdW-DF2 was off by a mean 0.24 eV (18% of their mean size), and by 34% in the changes between them, which missed our mark. The first figure is 17% in RPBE, 19% in BEEF-vdW and 19% in r²SCAN+rVV10."], "members": [{"member": "1.7 on each nm²", "note": "The deep state has one of the film's atoms 1.5 Å off its site, so its energy includes that rearrangement.", "rev-vdW-DF2": 3.78, "RPBE": 3.14, "BEEF-vdW": 3.14, "r²SCAN+rVV10": 3.8}, {"member": "5.0 on each nm²", "note": "The deep state has one of the film's atoms 1.5 Å off its site, so its energy includes that rearrangement.", "rev-vdW-DF2": 3.24, "RPBE": 2.92, "BEEF-vdW": 2.76, "r²SCAN+rVV10": 3.3}], "agreement": {"margin": 0.05, "all methods": {"on_each_member's_sign": {"agree": 2, "disagree": 0}, "on_each_pair's_order": {"agree": 1, "disagree": 0}}, "RPBE against rev-vdW-DF2": {"on_each_member's_sign": {"agree": 2, "disagree": 0}, "on_each_pair's_order": {"agree": 1, "disagree": 0}, "mean_difference": -0.48, "mean_absolute_difference_as_percent_of_the_mean_size": 13.7, "mean_absolute_difference_in_changes_between_members_as_percent_of_their_mean_size": 59.3}, "BEEF-vdW against rev-vdW-DF2": {"on_each_member's_sign": {"agree": 2, "disagree": 0}, "on_each_pair's_order": {"agree": 1, "disagree": 0}, "mean_difference": -0.56, "mean_absolute_difference_as_percent_of_the_mean_size": 16.0, "mean_absolute_difference_in_changes_between_members_as_percent_of_their_mean_size": 29.6}, "r²SCAN+rVV10 against rev-vdW-DF2": {"on_each_member's_sign": {"agree": 2, "disagree": 0}, "on_each_pair's_order": {"agree": 1, "disagree": 0}, "mean_difference": 0.04, "mean_absolute_difference_as_percent_of_the_mean_size": 1.1, "mean_absolute_difference_in_changes_between_members_as_percent_of_their_mean_size": 7.4}}}]}